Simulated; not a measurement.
{"formula": "SrBi2Ta2O9", "space_group": "Cmc2_1", "property": "spontaneous polarisation and its reversal", "method": {"name": "r²SCAN, by the Berry phase along a path from a relaxed non-polar structure, at 0 K", "program": "The DFT code, with our own scripts for that structure, the path, the branch and the barrier", "known_error": "In our tests on 22 ferroelectric phases, the polarisation at 0 K was typically 28% from the one measured at finite temperature and usually too high, by half or more in all five with barriers under 5 meV per atom. At worst it was 6.6 times the measured one in SrBi₂Ta₂O₉ and 3.5 times in Sn₂P₂S₆, or 1.9 and 2.3 times other published values, which we took up only after seeing those misses. No measurement tests the barrier or the field."}, "notes": ["The polarisation is the change from the reference, a non-polar structure halfway to the reversed crystal, on the one branch that the Berry phase follows over 7 points of a path from there to the crystal, which are interpolated and not relaxed. It is the charge that this route carries, and one that moves other atoms, or turns whole molecules, can give another size or the opposite sign.", "The reference was relaxed with its symmetry held, and is given with its own axes, origin and order of sites.", "The shifts of the crystal's sites run from the reference to the crystal, and are measured from the mean of the O atoms.", "The reference is the top of the path. Another route could be easier.", "The ideal field comes from the path's steepest slope of the energy against the polarisation, with the whole crystal turning over at once. Real crystals switch at far lower fields, by moving the walls between domains, if they don't break down first.", "Where a cation has a lone pair, as Pb, Bi and Sn can, r²SCAN can greatly overstate the polar distortion, as it did in PbTiO₃ and Sn₂P₂S₆.", "The values leave out spin–orbit coupling."], "structure": {"cell": {"a": 25.135, "b": 5.552, "c": 5.558}, "sites": [["Sr", "4a", 0, 0.2479, 0], ["Bi", "8b", 0.1999, 0.2819, 0.0868], ["Ta", "8b", 0.0833, 0.2521, 0.497], ["O", "4a", 0, 0.2068, 0.4828], ["O", "8b", 0.0675, 0.491, 0.7453], ["O", "8b", 0.0836, 0.0133, 0.2252], ["O", "8b", 0.1567, 0.3169, 0.4772], ["O", "8b", 0.2502, 0.0203, 0.2955]], "relaxed_in": "r²SCAN", "starting_structure": "a measured one from the Crystallography Open Database"}, "values": {"spontaneous_polarisation_μC_per_cm2": 38.4, "switching_barrier_upper_bound_meV_per_atom": 4.1, "polar_well_depth_upper_bound_meV_per_atom": 4.1, "ideal_switching_field_upper_bound_MV_per_cm": 1.9, "its_components_along_the_axes_μC_per_cm2": {"c": 38.4}, "quanta_between_branches_μC_per_cm2": {"c": 23.0}, "shifts_along_the_polarisation_Å": {"Sr": 0.02, "Bi": 0.5, "Ta": 0.0, "O1": -0.08, "O2": -0.01, "O3": -0.12, "O4": -0.11, "O5": 0.27}, "reference_band_gap_eV": 2.86, "reference_energy_above_the_crystal_meV_per_atom": 4.1, "reference_structure": {"space_group": "Cmcm", "cell": {"a": 24.94, "b": 5.547, "c": 5.536}, "sites": [["Sr", "4c", 0, 0.2473, 0.25], ["Bi", "8g", 0.2, 0.2901, 0.25], ["Ta", "8g", 0.0842, 0.7468, 0.25], ["O", "4c", 0, 0.795, 0.25], ["O", "8e", 0.0851, 0, 0], ["O", "8e", 0.2495, 0, 0], ["O", "8e", 0.4325, 0, 0], ["O", "8g", 0.1578, 0.6742, 0.25]]}}, "measured": ["Measured: spontaneous polarisation 5.8 μC/cm² (ceramic, 298 K).", "Measured: spontaneous polarisation 19 μC/cm²."], "ground_state": {"method": "r²SCAN", "program": "dft", "energy_above_hull_meV_per_atom": 0, "magnetic_order": "none"}, "notes_on_the_results": {"notes": ["The path has a gap at every point that was calculated.", "Another reference, in space group Cmce, lies 19.3 meV per atom above the crystal. Its unrelaxed path's barrier is 19.3 meV per atom. It gives the same polarisation.", "The remaining notes are on the crystal's structure and ground state.", "Without spin–orbit coupling, a wide gap in r²SCAN of an oxide of Bi is typically within about 10% of the measured edge of absorption."]}, "run_times": {"this_property": ["The learned potential PET-OMat, screening of polarisation-switching paths (28 atoms, 2 paths): 18 s on 4 vCPUs (AMD EPYC).", "r²SCAN relaxation, 3 runs (28 atoms): from 20 s (100 k-points, 2 steps) to 85 s (36 k-points, 16 steps) on 16 vCPUs (Intel Xeon), summing to 2.8 min.", "r²SCAN single point (28 atoms, 100 k-points): 9 s on 16 vCPUs (Intel Xeon).", "r²SCAN single point with band energies, 3 runs (28 atoms): from 8 s (32 k-points, bands at 16 k-points) to 14 s (32 k-points, bands at 46 k-points) on 16 vCPUs (Intel Xeon), summing to 35 s.", "r²SCAN single point with band energies (28 atoms, 36 k-points, bands at 8 k-points): 18 s on 4 vCPUs (Intel Xeon).", "r²SCAN single point with Berry-phase polarisation, 13 runs (28 atoms, 5×5×5 k-mesh): 53 s to 5.3 min each on 16 vCPUs (Intel Xeon), summing to 23 min.", "Together these used 7.0 vCPU-hours."]}}